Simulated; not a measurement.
{"formula": "YOF", "space_group": "P2_1/c", "property": "electric field gradients and quadrupole couplings", "method": {"name": "r²SCAN", "program": "dft", "known_error": "In our tests on 74 crystals, 83 quadrupole couplings of various elements lay typically 10% from the measured ones, and within 25% four times in five, though small ones can be far off."}, "notes": ["The gradients are for atoms at rest. Vzz is the tensor's principal value of largest size. A coupling is the size of eQVzz/h, for the isotope's tabulated quadrupole moment Q (Stone, IAEA, INDC(NDS)-0833, 2021).", "The remaining notes are on the crystal's structure and ground state.", "The gap in r²SCAN is typically 20 to 30% too narrow, by our tests."], "caution": "Some of these results are doubtful; see the notes after them.", "values": {"sites": {"Y": {"Vzz_1e21_V_per_m2": 3.53, "asymmetry": 0.92}, "O": {"Vzz_1e21_V_per_m2": 0.81, "asymmetry": 0.1, "Vzz_axis": "at 88° to its shortest bond (to Y)", "isotope": "17O", "quadrupole_coupling_size_MHz": 0.504, "highest_NQR_line_MHz": 0.151}, "F": {"Vzz_1e21_V_per_m2": -2.17, "asymmetry": 0.93}}}, "structure": {"cell": {"a": 5.607, "b": 5.502, "c": 5.596, "beta": 99.7}, "sites": [["Y", "4e", 0.1953, 0.0245, 0.2863], ["O", "4e", 0.036, 0.7478, 0.51], ["F", "4e", 0.4468, 0.1868, 0.6422]], "relaxed_in": "r²SCAN", "starting_structure": "a calculated one from the Alexandria database"}, "ground_state": {"method": "r²SCAN", "program": "dft", "energy_above_hull_meV_per_atom": 6, "magnetic_order": "none"}, "notes_on_the_results": {"notes": ["Among the atoms of O, Vzz lies along 2 different directions.", "By Löwdin's projections, O's p orbital along the axis of Vzz holds 1.68 electrons, and the two across it 1.68 each on average. These counts move charge from anions to cations, so they compare only between sites with like neighbours, and to about 0.03 electron. In our tests an imbalance of under 0.2 electron followed the gradient poorly.", "Where the asymmetry is near 1, Vzz's sign and axis say little.", "The remaining notes are on the crystal's structure and ground state.", "The crystal lies 6 meV per atom above another structure of this formula, a measured one (COD 2106385) in space group R-3m."]}, "run_times": {"this_property": ["r²SCAN single point with electric field gradients (12 atoms, 224 k-points): 10 s on 4 vCPUs (AMD EPYC).", "r²SCAN single point (12 atoms, 224 k-points): 13 s on 4 vCPUs (AMD EPYC).", "Together these used 92 vCPU-seconds."]}}